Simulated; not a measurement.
{"title": "Co-reactant's ligand exchange, on AlN(10-10), with one NH₂ on each top Al and one H on each top N: first AlCl₃ monomer binds at N–H and loses Cl as HCl; and in this step NH₃ replaces the grafted group's Cl with NH₂, releasing HCl, helped by one NH₃ from the gas, which leaves bound to the hydrogen halide", "sort": "co-reactant's ligand exchange", "process": "Steps of this sort occur in a co-reactant's half-cycle of atomic layer deposition. These molecules and this surface are one of many combinations that were calculated for comparison, and need not be a working process.", "equation": "N–AlCl₂* + NH₃ + NH₃ → N–AlCl(NH₂)* + NH₃·HCl", "notation": "A star marks what is bound to the surface. The atoms before a grafted atom count the surface's hydrogens that its ligands have taken, and it may be bonded to more. Energies from the gas include the helping molecule's own adsorption.", "surface": "AlN(10-10), with one NH₂ on each top Al and one H on each top N, carrying the product of N–H* + AlCl₃ → N–AlCl₂* + HCl. Its Al atom is bonded to one N and two NH₂ of the face's own", "molecules": ["AlCl₃, aluminium trichloride", "NH₃, ammonia"], "series": [{"series": "on several surfaces: first AlCl₃ monomer binds at X–H and loses Cl as HCl; and in this step NH₃ replaces the grafted group's Cl with NH₂, releasing HCl, helped by one NH₃ from the gas, which leaves bound to the hydrogen halide", "what_changes": "the surface", "here": "AlN(10-10), with one NH₂ on each top Al and one H on each top N"}, {"series": "on AlN(10-10), with one NH₂ on each top Al and one H on each top N: first AlCl₃ monomer binds at N–H and loses Cl as HCl; and in this step NH₃ replaces the grafted group's Cl with NH₂, releasing HCl, with or without a helper, whose own adsorption counts in energies from the gas", "what_changes": "the helping molecule", "here": "one NH₃ from the gas, which leaves bound to the hydrogen halide"}], "method": {"slab": "The slab was cut from the bulk crystal, with 4 bilayers and the same ending on its back. That and the lowest 2 bilayers are held. The best arrangements from annealing with the learned potential PET-MAD-S were at most 0.01 eV lower in DFT. The cell has r²SCAN+rVV10's own lattice constants. For this record DFT relaxed all but the 72 held atoms of the slab's 146 (Al₄₉N₆₀H₃₅Cl₂), in a periodic cell of 10.56 by 9.95 Å at 118° (0.93 nm²) that is 30 Å high. Any DFT that went into making the slab beforehand, as for its lattice constants, was done in our DFT code, another plane-wave PAW code.", "dft": "Plane-wave PAW DFT in VASP 6.6.1, with a cutoff of 500 eV, the Γ point alone, Gaussian smearing of 0.01 eV and a dipole correction. Each gas is one molecule in a box, at the same cutoff. The PAW datasets are VASP's Al, Cl_h, H_GW and N_GW_new, whose projectors are applied in real space on slabs. Structures were converged on r²SCAN+rVV10's own forces, to 0.03 eV/Å unless a doubt says otherwise, by our optimiser, in which a learned potential only chooses the next point. Each energy is then a single point from a fresh start, with its total moment held at a whole number. Where a closed shell on a slab had orbitals that polarise easily, or a narrow gap, a start with opposed moments was tried too, and a triplet if that won, if the gap was narrow or, in r²SCAN+rVV10, if one atom had filled and empty levels close together. A molecule with a small gap was tried at other total moments. Other methods began from r²SCAN+rVV10's moments, and on a slab kept an open shell's total. The lowest state is given, and that search can miss a lower one. The values in HSE06-D3(BJ), rev-vdW-DF2 and RPBE are such single points on r²SCAN+rVV10's structures, and not those methods' own minima or saddles. RPBE has no dispersion term, so can put a state that dispersion binds, as it does a large adsorbed molecule, far too high. Short launches in RPBE start each run, seed its spins, and print the charges of r²SCAN+rVV10's orbitals, which they then hold still. Their energies and forces, of which VASP can warn, aren't used.", "search": "Paths were searched with the potential PET-MAD (PET-MAD-S 1.6, learned from r²SCAN without spin), with D3(BJ) added. From 2 choices of reacting atoms it relaxed 224 poses with the bonds half made, tried to climb from 37 of them to saddles, and drove the bonds from 20 other starts, and found 15 paths, repeats included. A second learned potential made 157 further searches for saddles and relaxed 200 poses of the adsorbed gas. 6 of the lowest paths were then tried in DFT. The record gives one that runs downhill from the gas if there is one, and otherwise the lowest, preferring those without side reactions. Each saddle has a negative curvature in DFT, and was followed down on both sides. A lower path, or another reaction altogether, may exist. Any barrier between the gas and the path's start wasn't searched for in DFT.", "zero_point_terms": "They are harmonic, from the vibrations of 18 atoms at and around the reacting bonds, with all the others held. Each is for r²SCAN+rVV10's own states, and needn't suit a method whose value is between others. DFT's are from central differences of 0.03 Å, which soften the turning of an X–H, so that a free H₂'s or HF's reads up to about 200i cm⁻¹. "}, "known_errors": ["This sort of step missed our check against measurements. Against 4 measured apparent activation energies, of silanes with silica's OH and of water with Al–CH₃, with zero-point terms added, r²SCAN+rVV10 was off by 0.27 eV on average (31% of their mean size), and too low in 2. On the same structures the error was 0.26 eV (30%) in HSE06-D3(BJ), 0.28 eV (33%) in rev-vdW-DF2, 0.48 eV (56%) in RPBE. Of 5 differences over 0.3 eV between those cases, r²SCAN+rVV10 had the right sign in 3, and was off by 0.45 eV (55%) on average. One reference was measured in supercritical CO₂, and one is our slope through two measured rates. No barrier of a metal precursor, or on a nitride, was checked. As a rough test of energies, one molecule's ligand exchanges in r²SCAN+rVV10 released this share of a whole cycle's measured heat, which includes the film's condensation: 72% for Al₂O₃. These checks, and any counts of repeated searches, are from calculations in our DFT code, another code. On our DFT code's structures for 81 cases, VASP's barriers and energies differed from that code's by a mean 0.016 eV in r²SCAN+rVV10 (1.4% of their mean size), by 0.009 eV or less in HSE06-D3(BJ) and RPBE (under 1%), and by 0.031 eV in rev-vdW-DF2 (3%). In the 38 quickest of 64 cases that were repeated whole, r²SCAN+rVV10's values differed by a median 0.013 eV (1%). But three of those searches ended with another path or site, and had values up to fourfold, or 1.5 eV, apart.", "In 97 random steps of this kind, searched with one potential, a second search with twice the tries found a path more than 0.1 eV lower, or one with no barrier, in 16, where barriers averaged 0.9 eV. Three slower ones hadn't ended, and neither search can find a mechanism that wasn't among its routes.", "In our DFT code, a finer k-mesh moved barriers and reaction energies by under 0.01 eV on average (under 1%), and by 0.17 eV at most.", "Energies are electronic ones, extrapolated to no smearing, with no zero-point, thermal or entropy terms and no spin–orbit coupling. They hold for this slab and coverage, and the slab's size wasn't varied for this case."], "doubts": ["Some of these results are doubtful; see the notes after them."], "reacting_bonds": {"site_and_mechanism": "at the grafted Al, with NH₃ taking the proton", "bonds_to_form": ["Al144–N147"], "bonds_to_break": ["N147–H148", "Al144–Cl146"], "pairs_that_the_search_drew_together": ["H148–N151", "H148–Cl146"]}, "outcome": "Three saddles were found on the path. The path's largest rise is from the path's start to the products apart.", "values": [{"quantity": "barrier", "definition": "The energy of saddle 1 less that of the path's start. It's the path's largest rise from a minimum to a later saddle. In RPBE, another of the path's saddles or minima gives a larger value, which is the one given.", "eV": {"r²SCAN+rVV10": 0.9, "HSE06-D3(BJ)": 0.94, "rev-vdW-DF2": 0.82, "RPBE": 0.89}, "agreement": "The slab's 3 methods with dispersion span 0.12 eV, or 13% of r²SCAN+rVV10's value.", "zero_point_term_to_add_eV": {"r²SCAN+rVV10": -0.02}}, {"quantity": "saddle's energy from the gas", "definition": "The energy of saddle 1 less that of the reactants apart. It's negative where the saddle lies below the gas's level. In RPBE, another of the path's saddles or minima gives a larger value, which is the one given.", "eV": {"r²SCAN+rVV10": -0.05, "HSE06-D3(BJ)": -0.02, "rev-vdW-DF2": -0.04, "RPBE": 0.84}, "agreement": "The slab's 3 methods with dispersion agree on the sign, and span 0.03 eV. RPBE, without dispersion, has the opposite sign to r²SCAN+rVV10.", "zero_point_term_to_add_eV": {"r²SCAN+rVV10": 0.15}}, {"quantity": "reverse barrier, out of an earlier well", "definition": "The energy of saddle 1 less that of intermediate 2. It's the largest such rise on the way back from the path's end. In RPBE, another of the path's saddles or minima gives a larger value, which is the one given. Intermediate 2 comes before the step's own change is complete, and from the path's end back to it the largest rise is only 0.35 eV in r²SCAN+rVV10.", "eV": {"r²SCAN+rVV10": 0.87, "HSE06-D3(BJ)": 0.83, "rev-vdW-DF2": 0.79, "RPBE": 0.8}, "agreement": "The slab's 3 methods with dispersion span 0.08 eV, or 9% of r²SCAN+rVV10's value.", "zero_point_term_to_add_eV": {"r²SCAN+rVV10": -0.04}}, {"quantity": "largest rise", "definition": "Each method's own largest rise from one state to a later one, between the reactants and the products, among the states that it calculated. In r²SCAN+rVV10 it's from the path's start to the products apart.", "eV": {"r²SCAN+rVV10": 1.52, "HSE06-D3(BJ)": 1.61, "rev-vdW-DF2": 1.4, "RPBE": 0.89}, "agreement": "The slab's 3 methods with dispersion span 0.21 eV, or 14% of r²SCAN+rVV10's value.", "zero_point_term_to_add_eV": {"r²SCAN+rVV10": -0.15}}, {"quantity": "adsorption energy", "definition": "The energy of the path's start less that of the reactants apart. It's negative where the gas binds, before it reacts. Only places near the reacting sites were searched.", "eV": {"r²SCAN+rVV10": -0.95, "HSE06-D3(BJ)": -0.96, "rev-vdW-DF2": -0.85, "RPBE": 0.0}, "agreement": "The slab's 3 methods with dispersion agree on the sign, and span 0.11 eV, or 12% of r²SCAN+rVV10's value.", "zero_point_term_to_add_eV": {"r²SCAN+rVV10": 0.17}}, {"quantity": "reaction energy", "definition": "The energy of the products apart less that of the reactants apart. It's negative where the step releases energy. The surface after was relaxed from this path's end, and may not be in its lowest form.", "eV": {"r²SCAN+rVV10": 0.56, "HSE06-D3(BJ)": 0.65, "rev-vdW-DF2": 0.55, "RPBE": 0.65}, "agreement": "The slab's 3 methods with dispersion agree on the sign, and span 0.10 eV, or 18% of r²SCAN+rVV10's value. RPBE, without dispersion, has the same sign as r²SCAN+rVV10.", "zero_point_term_to_add_eV": {"r²SCAN+rVV10": 0.02}}, {"quantity": "reaction energy before anything leaves, with further reactions", "definition": "The energy of the path's end less that of the reactants apart. It isn't that of the equation as written, since other bonds have changed too (in the path's end, N111–H152 formed, and Cl146–H152 and N151–H152 parted).", "eV": {"r²SCAN+rVV10": -0.56, "HSE06-D3(BJ)": -0.53, "rev-vdW-DF2": -0.46, "RPBE": 0.46}, "agreement": "The slab's 3 methods with dispersion agree on the sign, and span 0.10 eV, or 18% of r²SCAN+rVV10's value. RPBE, without dispersion, has the opposite sign to r²SCAN+rVV10.", "zero_point_term_to_add_eV": {"r²SCAN+rVV10": 0.15}}, {"quantity": "desorption energy of what leaves, with further reactions", "definition": "The energy of the products apart less that of the path's end. It includes the surface's relaxation afterwards, and no barrier to it was searched for. It isn't that of the equation as written, since other bonds have changed too (in the path's end, N111–H152 formed, and Cl146–H152 and N151–H152 parted).", "eV": {"r²SCAN+rVV10": 1.13, "HSE06-D3(BJ)": 1.17, "rev-vdW-DF2": 1.01, "RPBE": 0.19}, "agreement": "The slab's 3 methods with dispersion agree on the sign, and span 0.16 eV, or 14% of r²SCAN+rVV10's value. RPBE, without dispersion, has the same sign as r²SCAN+rVV10.", "zero_point_term_to_add_eV": {"r²SCAN+rVV10": -0.13}}], "rate_constants": {"about": "log₁₀ of rates in s⁻¹ over one saddle at one site, by harmonic transition-state theory. Each takes its method's energies, and r²SCAN+rVV10's quantum vibrations of the atoms that the zero-point terms cover, with those under 50 cm⁻¹ raised to that. The spread is that of the methods with dispersion. It isn't the whole error, since tunnelling, other paths, anharmonic motion and the other atoms' entropy are left out. None is given where a barrier is too low for the theory, or from a molecule that the method binds by under 3kT. They haven't been checked against measurements, and aren't rates of growth or etching.", "tables": [{"of": "From the path's start over saddle 1. The molecule can desorb instead, so this doesn't rank gases by how readily they react. In RPBE another saddle or minimum gives a larger rise, so there the step is probably slower. The products lie above this saddle, so the whole step can be far slower.", "rates": [{"celsius": 100, "log10_per_second": {"r²SCAN+rVV10": 1.1, "HSE06-D3(BJ)": 0.6, "rev-vdW-DF2": 2.2, "RPBE": null}, "spread_in_decades": 1.6}, {"celsius": 200, "log10_per_second": {"r²SCAN+rVV10": 3.7, "HSE06-D3(BJ)": 3.3, "rev-vdW-DF2": 4.6, "RPBE": null}, "spread_in_decades": 1.3}, {"celsius": 300, "log10_per_second": {"r²SCAN+rVV10": 5.4, "HSE06-D3(BJ)": 5.0, "rev-vdW-DF2": 6.1, "RPBE": null}, "spread_in_decades": 1.1}, {"celsius": 400, "log10_per_second": {"r²SCAN+rVV10": 6.5, "HSE06-D3(BJ)": 6.3, "rev-vdW-DF2": 7.2, "RPBE": null}, "spread_in_decades": 0.9}]}, {"of": "Backwards from intermediate 2 over saddle 1. In RPBE another saddle or minimum gives a larger rise, so there the step is probably slower.", "rates": [{"celsius": 100, "log10_per_second": {"r²SCAN+rVV10": 1.6, "HSE06-D3(BJ)": 2.0, "rev-vdW-DF2": 2.6, "RPBE": 3.5}, "spread_in_decades": 1.0}, {"celsius": 200, "log10_per_second": {"r²SCAN+rVV10": 4.1, "HSE06-D3(BJ)": 4.4, "rev-vdW-DF2": 4.9, "RPBE": 5.6}, "spread_in_decades": 0.8}, {"celsius": 300, "log10_per_second": {"r²SCAN+rVV10": 5.7, "HSE06-D3(BJ)": 6.0, "rev-vdW-DF2": 6.4, "RPBE": 6.9}, "spread_in_decades": 0.7}, {"celsius": 400, "log10_per_second": {"r²SCAN+rVV10": 6.9, "HSE06-D3(BJ)": 7.1, "rev-vdW-DF2": 7.4, "RPBE": 7.9}, "spread_in_decades": 0.5}]}]}, "notes": ["Where two minima follow each other on the path, the saddle between them wasn't located. They can differ in conformation or in bonding.", "A separate search over sites and conformers found no product of this equation alone that lies more than 0.05 eV below this path's.", "HSE06-D3(BJ)'s exact exchange is on VASP's coarser grid (PRECFOCK = Fast). "], "states": {"about": "All of these are r²SCAN+rVV10's, unless a key names another method. An atom's number is its place in the cell, and a bonded neighbour is any atom within about 1.3 times the sum of the covalent radii, which at a saddle can be a mere contact. Energies count from the surface before the step, with any arriving gas far away. An imaginary wavenumber is from DFT's curvature along a direction that the optimiser's model gave, so its size is roughly a lower limit. Stiff vibrations are the harmonic ones above 1300 cm⁻¹, of the atoms around the reacting bonds alone. A slab's gap and edges are those of the whole thin slab at its k-points, surface states and underside included, so they aren't the material's own. Where a molecule has no bound empty level, its LUMO is a state of its box. The dipole is the whole cell's, and is positive where its positive end is on top. Bader's charges are from VASP's smooth valence density, in basins that critic2 found, and in tests lay up to 0.23 e from those of our DFT code (about 6% of Si's, and 10% of H's). ", "in_order": [{"state": "the surface before the step", "is": "a minimum", "lengths_Å": {"Al144–Cl146": 2.21}, "stiff_vibrations_per_cm": [1529, 1571, 3328, 3399, 3451, 3519], "bonded_neighbours_Å": {"Al144": "N93 1.93, N106 2.04, N103 2.14, Cl146 2.21, Cl145 2.21", "Cl146": "Al144 2.21"}, "bader_charges_e": {"Al144": 2.42, "Cl146": -0.81}, "gap_eV": {"r²SCAN+rVV10": 4.01, "HSE06-D3(BJ)": 4.76}, "band_edges_from_the_vacuum_eV": {"r²SCAN+rVV10": {"highest_filled": -6.15, "lowest_empty": -2.15}, "HSE06-D3(BJ)": {"highest_filled": -6.83, "lowest_empty": -2.08}}, "dipole_e_Å": -0.54}, {"state": "the first arriving gas", "is": "a molecule of NH₃", "lengths_Å": {"N147–H148": 1.01}, "stiff_vibrations_per_cm": [1663, 1665, 3449, 3570, 3574], "bonded_neighbours_Å": {"N147": "H149 1.01, H148 1.01, H150 1.01", "H148": "N147 1.01"}, "bader_charges_e": {"N147": -1.23, "H148": 0.41}, "homo_lumo_gap_eV": {"r²SCAN+rVV10": 6.21, "HSE06-D3(BJ)": 6.75}}, {"state": "the second arriving gas", "is": "a molecule of NH₃", "stiff_vibrations_per_cm": [1663, 1665, 3449, 3570, 3574], "bonded_neighbours_Å": {"N151": "H153 1.01, H152 1.01, H154 1.01"}, "bader_charges_e": {"N151": -1.23}, "homo_lumo_gap_eV": {"r²SCAN+rVV10": 6.21, "HSE06-D3(BJ)": 6.75}}, {"state": "the path's start", "is": "a minimum", "energy_eV": -0.95, "lengths_Å": {"Al144–N147": 5.38, "N147–H148": 1.02, "Al144–Cl146": 2.22, "H148–N151": 2.13, "H148–Cl146": 5.47}, "bonded_neighbours_Å": {"Al144": "N93 1.94, N106 2.04, N103 2.09, Cl146 2.22, Cl145 2.22", "Cl146": "Al144 2.22", "N147": "H150 1.02, H149 1.02, H148 1.02", "H148": "N147 1.02", "N151": "H154 1.02, H152 1.02, H153 1.03"}, "bader_charges_e": {"Al144": 2.42, "Cl146": -0.81, "N147": -1.34, "H148": 0.47, "N151": -1.34, "sum over the atoms from the gas": -0.03}, "gap_eV": {"r²SCAN+rVV10": 3.76, "HSE06-D3(BJ)": 4.51}, "dipole_e_Å": -0.42}, {"state": "saddle 1", "is": "a saddle", "energy_eV": -0.05, "lengths_Å": {"Al144–N147": 2.61, "N147–H148": 1.02, "Al144–Cl146": 2.29, "H148–N151": 2.16, "H148–Cl146": 2.96}, "angles_deg": {"H148–N147–Al144": 111, "Cl146–Al144–N147": 71}, "bonded_neighbours_Å": {"Al144": "N93 2.01, N106 2.01, N103 2.13, Cl146 2.29, Cl145 2.30", "Cl146": "Al144 2.29", "N147": "H150 1.01, H149 1.01, H148 1.02", "H148": "N147 1.02", "N151": "H153 1.02, H154 1.02, H152 1.02"}, "bader_charges_e": {"Al144": 2.44, "Cl146": -0.81, "N147": -1.3, "H148": 0.48, "N151": -1.27}, "gap_eV": {"r²SCAN+rVV10": 4.11, "HSE06-D3(BJ)": 4.85}, "dipole_e_Å": 0.03}, {"state": "intermediate 1", "is": "a minimum", "energy_eV": -0.14, "lengths_Å": {"Al144–N147": 2.14, "N147–H148": 1.03, "Al144–Cl146": 2.43, "H148–N151": 2.09, "H148–Cl146": 2.75}}, {"state": "saddle 2", "is": "a saddle", "energy_eV": -0.1, "lengths_Å": {"Al144–N147": 2.07, "N147–H148": 1.04, "Al144–Cl146": 2.84, "H148–N151": 2.0, "H148–Cl146": 2.74}, "angles_deg": {"H148–N147–Al144": 111, "Cl146–Al144–N147": 66}, "bonded_neighbours_Å": {"Al144": "N106 2.01, N93 2.02, N103 2.05, N147 2.07, Cl145 2.36, Cl146 2.84", "Cl146": "Al144 2.84", "N147": "H150 1.01, H149 1.02, H148 1.04, Al144 2.07", "H148": "N147 1.04", "N151": "H153 1.01, H154 1.02, H152 1.02"}, "bader_charges_e": {"Al144": 2.44, "Cl146": -0.79, "N147": -1.43, "H148": 0.51, "N151": -1.26}, "gap_eV": {"r²SCAN+rVV10": 4.06, "HSE06-D3(BJ)": 4.74}, "dipole_e_Å": 0.16}, {"state": "intermediate 2", "is": "a minimum", "energy_eV": -0.92, "lengths_Å": {"Al144–N147": 1.95, "N147–H148": 1.05, "Al144–Cl146": 4.66, "H148–N151": 1.89, "H148–Cl146": 3.24}, "bonded_neighbours_Å": {"Al144": "N93 1.92, N147 1.95, N106 2.03, N103 2.13, Cl145 2.22", "Cl146": "none", "N147": "H149 1.02, H150 1.04, H148 1.05, Al144 1.95", "H148": "N147 1.05", "N151": "H153 1.01, H152 1.01, H154 1.02"}, "bader_charges_e": {"Al144": 2.43, "Cl146": -0.78, "N147": -1.51, "H148": 0.52, "N151": -1.28}, "gap_eV": {"r²SCAN+rVV10": 3.87, "HSE06-D3(BJ)": 4.61}, "dipole_e_Å": -0.24}, {"state": "intermediate 3", "is": "a minimum", "energy_eV": -0.92, "lengths_Å": {"Al144–N147": 1.95, "N147–H148": 1.05, "Al144–Cl146": 4.64, "H148–N151": 1.86, "H148–Cl146": 3.28}}, {"state": "saddle 3", "is": "a saddle", "energy_eV": -0.21, "lengths_Å": {"Al144–N147": 1.85, "N147–H148": 1.71, "Al144–Cl146": 4.75, "H148–N151": 1.08, "H148–Cl146": 3.39}, "angles_deg": {"H148–N147–Al144": 116, "Cl146–Al144–N147": 27}, "imaginary_wavenumber_per_cm": 779, "bonded_neighbours_Å": {"Al144": "N147 1.85, N93 1.96, N106 2.09, N103 2.17, Cl145 2.23", "Cl146": "none", "N147": "H149 1.02, H150 1.02, Al144 1.85", "H148": "N151 1.08", "N151": "H153 1.01, H154 1.02, H148 1.08, H152 1.25"}, "bader_charges_e": {"Al144": 2.43, "Cl146": -0.78, "N147": -1.6, "H148": 0.54, "N151": -1.31}, "gap_eV": {"r²SCAN+rVV10": 3.84, "HSE06-D3(BJ)": 4.59}, "dipole_e_Å": -0.31, "other_bonds_since_the_reactants": "N151–H152 parted"}, {"state": "the path's end", "is": "a minimum", "energy_eV": -0.56, "lengths_Å": {"Al144–N147": 1.82, "N147–H148": 2.11, "Al144–Cl146": 4.75, "H148–N151": 1.03, "H148–Cl146": 3.79}, "bonded_neighbours_Å": {"Al144": "N147 1.82, N93 1.96, N106 2.07, N103 2.24, Cl145 2.23", "Cl146": "none", "N147": "H150 1.02, H149 1.02, Al144 1.82", "H148": "N151 1.03", "N151": "H153 1.02, H154 1.02, H148 1.03"}, "bader_charges_e": {"Al144": 2.43, "Cl146": -0.77, "N147": -1.64, "H148": 0.48, "N151": -1.3}, "gap_eV": {"r²SCAN+rVV10": 3.52, "HSE06-D3(BJ)": 4.26}, "dipole_e_Å": -0.56, "other_bonds_since_the_reactants": "N111–H152 formed, and N151–H152 parted"}, {"state": "the surface after the step", "is": "a minimum", "lengths_Å": {"Al144–N147": 1.85}, "bonded_neighbours_Å": {"Al144": "N147 1.85, N93 1.94, N106 2.06, N103 2.18, Cl145 2.24", "N147": "H149 1.01, H150 1.02, Al144 1.85"}, "bader_charges_e": {"Al144": 2.43, "N147": -1.56}, "gap_eV": {"r²SCAN+rVV10": 4.05, "HSE06-D3(BJ)": 4.83}, "band_edges_from_the_vacuum_eV": {"r²SCAN+rVV10": {"highest_filled": -5.7, "lowest_empty": -1.66}, "HSE06-D3(BJ)": {"highest_filled": -6.37, "lowest_empty": -1.54}}, "dipole_e_Å": -0.29}, {"state": "the leaving gas", "is": "a molecule of NH₄Cl", "lengths_Å": {"H148–N151": 1.01, "H148–Cl146": 3.45}, "stiff_vibrations_per_cm": [1650, 1653, 1734, 3453, 3580, 3583], "bonded_neighbours_Å": {"Cl146": "H152 1.38", "H148": "N151 1.01", "N151": "H148 1.01, H153 1.01, H154 1.01"}, "bader_charges_e": {"Cl146": -0.56, "H148": 0.45, "N151": -1.2}, "homo_lumo_gap_eV": {"r²SCAN+rVV10": 6.24, "HSE06-D3(BJ)": 6.57}}]}, "structures": {"about": "Positions in Å of the reacting groups and the atoms that hold them, with the vacuum along +z. The slab is periodic in its plane, so two bonded atoms may be printed a cell apart. The minima and saddles are r²SCAN+rVV10's.", "the path's start": "N93 4.37 1.69 17.47; N103 5.23 -0.04 19.31; N106 3.32 3.62 19.26; N111 5.70 5.58 19.33; Al144 4.27 1.82 19.40; Cl145 2.71 0.95 20.72; Cl146 5.88 2.63 20.69; N147 0.45 5.34 20.81; H148 1.28 5.93 20.74; H149 -0.34 5.88 20.46; H150 0.28 5.19 21.80; N151 3.13 6.98 20.61; H152 3.90 6.35 20.37; H153 3.42 7.90 20.25; H154 3.12 7.05 21.62", "saddle 1": "N93 4.36 1.72 17.53; N103 5.27 0.03 19.41; N106 3.29 3.65 19.30; N111 5.63 5.73 19.34; Al144 4.25 1.90 19.53; Cl145 2.47 0.70 20.36; Cl146 6.20 2.76 20.37; N147 3.86 2.63 22.01; H148 3.98 3.64 22.12; H149 2.93 2.39 22.35; H150 4.53 2.16 22.60; N151 3.89 5.79 21.99; H152 4.30 6.04 21.08; H153 2.99 6.27 22.04; H154 4.48 6.21 22.70", "saddle 2": "N93 4.36 1.72 17.55; N103 5.34 0.14 19.44; N106 3.36 3.67 19.32; N111 5.58 5.78 19.34; Al144 4.26 1.89 19.56; Cl145 2.37 0.69 20.31; Cl146 6.69 3.07 20.42; N147 4.37 2.18 21.60; H148 4.35 3.19 21.84; H149 3.59 1.72 22.08; H150 5.25 1.83 21.98; N151 4.36 5.15 22.23; H152 4.55 5.60 21.33; H153 3.62 5.68 22.68; H154 5.19 5.28 22.79", "saddle 3": "N93 4.38 1.69 17.49; N103 5.27 -0.09 19.31; N106 3.28 3.65 19.23; N111 5.89 5.67 19.37; Al144 4.32 1.85 19.44; Cl145 2.75 1.01 20.79; Cl146 8.36 4.04 20.63; N147 5.54 2.51 20.67; H148 5.08 3.93 21.49; H149 5.71 1.80 21.38; H150 6.46 2.90 20.47; N151 4.97 4.99 21.68; H152 5.24 5.43 20.55; H153 4.07 5.22 22.09; H154 5.71 5.28 22.32", "the path's end": "N93 4.38 1.69 17.50; N103 5.27 -0.14 19.31; N106 3.28 3.66 19.25; N111 5.95 5.66 19.36; Al144 4.33 1.89 19.45; Cl145 2.80 1.04 20.83; Cl146 8.42 4.08 20.49; N147 5.62 2.49 20.59; H148 4.82 4.11 21.69; H149 5.82 1.82 21.33; H150 6.48 3.02 20.47; N151 4.47 5.07 21.80; H152 5.18 5.70 20.05; H153 3.61 5.02 22.33; H154 5.14 5.56 22.39"}, "notes_on_the_results": {"doubts": ["By the path's end, N111–H152 formed, and Cl146–H152 and N151–H152 parted too. The equation doesn't show that, and the energies include it."]}, "run_times": ["search for the lowest product with the learned potential PET-MAD and D3(BJ), 2 runs (148 to 154 atoms): 520 to 861 s each on 16 vCPUs (AMD EPYC).", "first guesses at the step's saddles with the learned potential PET-MAD and D3(BJ), 2 runs (148 to 154 atoms): 710 to 755 s each on 16 vCPUs (AMD EPYC).", "relaxations with a learned potential, and not DFT, 3 runs (146 to 154 atoms): 33 to 92 s each on one shared H100.", "checks of the proposed structures with the learned potential PET-MAD and D3(BJ), 3 runs (148 to 154 atoms): 43 to 383 s each on 8 vCPUs (AMD EPYC).", "r²SCAN+rVV10 relaxation in VASP, with the learned potential PET-MAD choosing the steps, 14 runs (144 to 154 atoms): 194 to 956 s each on 32 vCPUs (AMD EPYC).", "r²SCAN+rVV10 single point in VASP, after a rough start in RPBE, 22 runs (144 to 154 atoms): 205 to 431 s each on 32 vCPUs (AMD EPYC, Intel Xeon).", "r²SCAN+rVV10 relaxation of a molecule in VASP, with the learned potential PET-MAD choosing the steps, 3 runs (4 to 6 atoms): 78 to 134 s each on 8 vCPUs (AMD EPYC).", "r²SCAN+rVV10 single point of a molecule in VASP, after a rough start in RPBE, 3 runs (4 to 6 atoms): 102 to 177 s each on 8 vCPUs (AMD EPYC).", "relaxations with the learned potential PET-MAD and D3(BJ) (146 atoms): 77 s on 16 vCPUs (Intel Xeon).", "search for the step's paths with the learned potential PET-MAD and D3(BJ) (154 atoms): 21,059 s on 16 vCPUs (AMD EPYC).", "searches for saddles and their ends with a learned potential, and not DFT, 3 runs (154 atoms): 14 to 501 s each on one shared H100.", "turning groups about their bonds, with no energies: 3 s on 4 vCPUs (Intel Xeon).", "r²SCAN+rVV10 search for saddles and their ends in VASP, with the learned potential PET-MAD choosing the steps (154 atoms): 6,348 s on 32 vCPUs (AMD EPYC).", "rev-vdW-DF2 single point of a molecule in VASP, after a rough start in RPBE, 2 runs (4 to 6 atoms): 33 to 40 s each on 8 vCPUs (Intel Xeon).", "RPBE single point of a molecule in VASP, after a rough start in RPBE, 2 runs (4 to 6 atoms): 15 to 22 s each on 8 vCPUs (Intel Xeon).", "HSE06-D3(BJ) single point of a molecule in VASP, after a rough start in RPBE, 2 runs (4 to 6 atoms): 26 to 38 s each on 8 vCPUs (AMD EPYC, Intel Xeon).", "rev-vdW-DF2 single point in VASP, after a rough start in RPBE, 8 runs (146 to 154 atoms): 151 to 225 s each on 16 vCPUs (AMD EPYC, Intel Xeon).", "RPBE single point in VASP, after a rough start in RPBE, 8 runs (146 to 154 atoms): 127 to 207 s each on 16 vCPUs (AMD EPYC, Intel Xeon).", "HSE06-D3(BJ) single point in VASP, after a rough start in RPBE, 8 runs (146 to 154 atoms): 286 to 552 s each on 32 vCPUs (AMD EPYC, Intel Xeon).", "r²SCAN+rVV10 force constants by finite differences in VASP, 8 runs (146 to 154 atoms): 5,477 to 7,859 s each on 32 vCPUs (AMD EPYC, Intel Xeon).", "r²SCAN+rVV10 force constants by finite differences in VASP, 2 runs (4 to 6 atoms): 578 to 803 s each on 8 vCPUs (Intel Xeon)."]}